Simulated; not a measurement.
{"formula": "Eu2VF8", "space_group": "P-1", "property": "magnetic ground state among collinear orders", "method": {"name": "r²SCAN+U (U = 1 eV on V)", "program": "dft", "known_error": "On oxides and halides with a U in our tests, it told rightly whether a magnet has a net moment or is an antiferromagnet in 158 of 184, missed measured ordered moments by 0.3 μB on average, and gave an order to 10 of 11 that really have none. Its competing phases and elements may have used any of our builds. Put on one zero, their energies agreed within 0.13 meV per atom in nine of ten, but about one magnetic run in fifty ended in another state."}, "notes": ["The moments are spins alone, and a site's is that within a sphere whose radius is about 0.4 of its atom's shortest bond.", "The polarisation is averaged over about 0.1 eV.", "The crystal's structure is within 0.1 Å of space group C2/m.", "r²SCAN can make the volume of a compound of divalent Eu 5% too small. It also binds trivalent Eu too weakly, by about 0.6 eV for each Eu atom beyond its usual error, in our test against measurement.", "With a U, an order of the d orbitals can distort a crystal far more than it really does."], "caution": "Some of these results are doubtful; see the notes after them.", "values": {"magnetic_order": "ferromagnetic", "kind_of_order_is_decided_in_this_method": false, "net_moment_μB_per_formula_unit": 15.0, "magnetisation_T": 1.11, "site_moments_μB": {"Eu": 6.32, "V": 1.51}, "spin_polarisation_at_fermi_level_percent": 100, "whole_band_gap_of_the_insulating_spin_eV": 6.3, "list_of_orders": [{"order": "spins opposed in none of the V–V pairs at 4.64 Å, 1/4 at 6.14 Å and half of the Eu–V pairs at 3.56 Å", "energy_meV_per_magnetic_atom": -1.7}, {"order": "spins opposed in none of the V–V pairs at 4.64 Å, half at 6.14 Å and none of the Eu–V pairs at 3.56 Å", "energy_meV_per_magnetic_atom": -0.8}, {"order": "parallel spins", "energy_meV_per_magnetic_atom": 0}, {"order": "spins opposed in all of the V–V pairs at 4.64 Å, half at 6.14 Å and all of the Eu–V pairs at 3.56 Å", "energy_meV_per_magnetic_atom": 0.2}, {"order": "Eu opposed to V (spins opposed in none of the V–V pairs at 4.64 Å, none at 6.14 Å and all of the Eu–V pairs at 3.56 Å)", "energy_meV_per_magnetic_atom": 2.7}]}, "structure": {"cell": {"a": 4.643, "b": 6.088, "c": 6.176, "alpha": 73.84, "beta": 74.59, "gamma": 74.21}, "sites": [["Eu", "2i", 0.3673, 0.328, 0.3321], ["V", "1a", 0, 0, 0], ["F", "2i", 0.1935, 0.5849, 0.5895], ["F", "2i", 0.2371, 0.1227, 0.1203], ["F", "2i", 0.2606, 0.6861, 0.0491], ["F", "2i", 0.2619, 0.0478, 0.6802]], "relaxed_in": "r²SCAN+U (U = 1 eV on V)", "starting_structure": "a guess, made by putting other elements into another crystal's structure, and relaxing or resizing it with learned potentials"}, "ground_state": {"method": "r²SCAN+U", "program": "dft", "energy_above_hull_meV_per_atom": 0}, "notes_on_the_results": {"notes": ["By their coarse meshes of k-points, the list's energies can be several meV off.", "The crystal's relaxation began in space group C2/m with 11 atoms in the primitive cell, and didn't keep that symmetry.", "Its Eu has a moment of about 6 μB, which marks it as trivalent, or nearly so. The real trivalent ion has no moment in its ground state, since its orbital moment, which is left out here, cancels its spin. r²SCAN+U also puts its one empty majority-spin 4f level at or just above the Fermi level, which closes any real gap or makes it far too narrow.", "The magnetic order is undecided, since the lowest states are too close to rank with confidence. One of them has a net moment of 11.0 μB per formula unit, and the values are for another.", "This is the lowest state found from 14 collinear starts. The list's distances and energies, per Eu or V atom, are from rougher runs with fewer k-points, on the structure to which parallel spins first relaxed. With the two compared states relaxed and with the full k-points, the best other state, with Eu opposed to V, lies 2.3 meV per Eu or V atom higher. The list leaves out further states, from +0.5 up.", "Parallel spins gain 9.2 meV per Eu or V atom by a distortion that changes the crystal's symmetry, to which an opposed order led, and the comparison allows for that. Much of that gain may come from another filling of the f orbitals, and not from the atoms' moves.", "The electrons with a U may settle in several states, and this is the lowest that a search found in this cell. The orbitals with a U have less symmetry than the starting structure, and the atoms were free to follow.", "The ground state's Fermi level lies less than 0.1 eV above a gap of about 0.4 eV, with 1 electron between them for every 11 atoms, and less than 0.1 eV below a gap of about 0.7 eV, with 1 hole between them for every 11 atoms. It is a half-metal, with its gap in the minority spin. r²SCAN puts europium's filled 4f states too high, which often closes a gap, and then makes its magnetic order and spin polarisation unreliable. In that functional the crystal's electrons nearly fill whole bands, so the real one may well be a semiconductor."]}}